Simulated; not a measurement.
{"formula": "Cu2O", "space_group": "Pn-3m", "property": "a dopant's or impurity's charge states, levels and formation energy", "of": {"defect": "Ir on Cu's site"}, "series": ["Guests on Cu's site in Cu2O (Pn-3m)", "Ir on Cu's site in different crystals"], "results": {"r²SCAN": {"method": {"name": "r²SCAN supercell at one k-point, searched from several starting structures in PBEsol, corrected for its size, and set against HSE06's band edges", "program": "VASP 6.6.1 for the supercells and the alignment of the band edges, and our DFT code for the host's permittivities, gap in HSE06 and competing phases, with our own scripts for the search, the relaxations and the size correction", "known_error": "As it's run here, against 33 measured levels of 4d and 5d metals on a site (21 in Si or Ge), this method was 0.18 eV off on average, or 14% of the gap (35% at worst), and mostly too high, where guessing mid-gap is 26% off. Any that it didn't find in the gap (5) count as at its edge. That passed our mark. The tests of the method as it's run here weren't blind: the calculation, and our rules for which values count, were refined after results on those cases had been seen, though nothing was fitted to them. Formation energies were checked only for 8 interstitial 3d metals in Si, and were 0.43 eV (16%) from measured ones on average, and mostly too low.", "formation_energies": "They are VASP's, all lowered by 0.03 eV, which is our DFT code's difference from it on single points at a charge of 0, each with its own elements. That is because VASP's PAW files here are lighter. At a charge of −2 the shifted energy still lies about 0.15 eV below our DFT code's."}, "values": {"host_band_gap_in_HSE06_eV": 2.03, "stable_charges": [2, 1, 0, -1, -2], "further_charges_may_be_stable": true, "transition_levels": [{"charges": "+2/+1", "above_valence_band_eV": 0.28, "below_conduction_band_eV": 1.76}, {"charges": "+1/0", "above_valence_band_eV": 0.9, "below_conduction_band_eV": 1.14}, {"charges": "0/-1", "above_valence_band_eV": 1.65, "below_conduction_band_eV": 0.39}, {"charges": "-1/-2", "above_valence_band_eV": 1.91, "below_conduction_band_eV": 0.12}], "formation_energy_with_fermi_level_at_valence_band_top_eV": {"+2": 1.02, "+1": 1.3, "0": 2.19, "-1": 3.84, "-2": 5.75}, "formation_energy_with_fermi_level_in_mid_gap_eV": 2.19, "growth_for_these_energies": {"favours_the_defect": "most", "chemical_potentials_from_elements_at_0_K_eV": {"Ir": 0.0, "Cu": 0.0}, "in_equilibrium_with": ["the phases into which the crystal would decompose, in its place", "elemental Cu", "elemental Ir"]}, "unpaired_electrons": {"+2": 2, "+1": null, "0": 2, "-1": 1, "-2": null}, "capture_of_a_carrier": {"charge_before": 1, "captures": "electron", "zero_phonon_line_eV": 1.14, "relaxation_energy_eV": 0.06, "mean_phonon_energy_meV": null, "huang_rhys_factor": null, "classical_barrier_to_nonradiative_capture_eV": null, "emission_peak_if_radiative_eV": 1.08, "emission_width_at_300_K_eV": 0.13}}, "bader_charges": {"method": "Bader's partition of r²SCAN's density in our DFT code, on VASP's structures and spins, in units of e. They are usually much smaller than formal charges.", "by_the_cell's_charge": {"+2": {"guest": 0.35, "atom_that_it_replaces": 0.57, "nearest_neighbours": [{"element": "O", "count": 2, "mean_charge": -1.08, "in_the_perfect_crystal": -1.15}]}, "+1": {"guest": 0.21, "atom_that_it_replaces": 0.57, "nearest_neighbours": [{"element": "O", "count": 2, "mean_charge": -1.09, "in_the_perfect_crystal": -1.15}]}, "0": {"guest": 0.1, "atom_that_it_replaces": 0.57, "nearest_neighbours": [{"element": "O", "count": 2, "mean_charge": -1.1, "in_the_perfect_crystal": -1.15}]}, "−1": {"guest": -0.14, "atom_that_it_replaces": 0.57, "nearest_neighbours": [{"element": "O", "count": 2, "mean_charge": -1.11, "in_the_perfect_crystal": -1.15}]}, "−2": {"guest": -0.46, "atom_that_it_replaces": 0.57, "nearest_neighbours": [{"element": "Cu", "count": 2, "mean_charge": 0.46, "in_the_perfect_crystal": 0.58}, {"element": "O", "count": 1, "mean_charge": -1.11, "in_the_perfect_crystal": -1.15}]}}}, "second_code": {"method": "Our DFT code repeated the stable states in r²SCAN as single points on VASP's structures and spins, with its own PAW files and its own energies of the elements. It then searched each for a lower electronic state, with the spin free and the atoms held. The structures, the band edges, any change in a larger supercell and any hydrogen-like estimate are taken from the first calculation, so those aren't checked.", "levels_above_valence_band": {"(+2/+1)": {"VASP_eV": 0.28, "dft_eV": 0.31, "difference_as_percent_of_the_gap": 1.8}, "(+1/0)": {"VASP_eV": 0.9, "dft_eV": 0.9, "difference_as_percent_of_the_gap": 0.0}, "(0/−1)": {"VASP_eV": 1.65, "dft_eV": 1.66, "difference_as_percent_of_the_gap": 0.6}, "(−1/−2)": {"VASP_eV": 1.91, "dft_eV": 2.05, "difference_as_percent_of_the_gap": 7.0}}, "formation_energy_from_the_elements_in_mid_gap": {"VASP_eV": 2.23, "dft_eV": 2.19, "difference_as_percent": -1.5}, "search_by_charge": {"+2": "It found no state more than 0.05 eV lower.", "+1": "It found no state more than 0.05 eV lower.", "0": "It found no state more than 0.05 eV lower.", "−1": "It found no state more than 0.05 eV lower.", "−2": "It found no state more than 0.05 eV lower."}}, "g0w0": {"method": "Our DFT code ran G₀W₀ from r²SCAN, without spin–orbit coupling, on the host's own cell, with a k-mesh of 4×4×4, and on the defect's closed shells, with the supercell's 54 sites and one k-point. A closed shell's quasiparticle gives the level with the atoms held, and our own code corrects that for the cell's size, taking its charge as a point. VASP's energy of the relaxation that follows is added where an electron leaves, and subtracted where one arrives. A level that takes several electrons at once is the mean of its steps. These levels weren't converged in the cell's size or checked against measurements, and a d or f level can depend strongly on the functional from which G₀W₀ starts.", "host's_gap_eV": 1.7, "levels": {"(−1/−2)": {"r²SCAN's_level_as_percent_of_HSE06's_gap": 94, "G₀W₀'s_level_above_its_valence_band_eV": 1.7, "as_percent_of_its_gap": 100, "steps": [{"from_charge": -2, "to_charge": -1, "G₀W₀'s_level_with_the_atoms_held_eV": 1.44, "r²SCAN's_relaxation_energy_eV": 0.26}]}}}}, "HSE06": {"method": {"name": "HSE06 supercell at one k-point, with the atoms relaxed from where r²SCAN left them after a search in PBEsol, and corrected for its size", "program": "Our DFT code, after the semilocal runs in VASP 6.6.1, with our own scripts for the search, the relaxations and the size correction", "known_error": "As it's run here, against 33 measured levels of 4d and 5d metals on a site (21 in Si or Ge), this method was 0.12 eV off on average, or 10% of the gap (32% at worst), and mostly too high, where guessing mid-gap is 26% off. Any that it didn't find in the gap (6) count as at its edge. That passed our mark. The tests of the method as it's run here weren't blind: the calculation, and our rules for which values count, were refined after results on those cases had been seen, though nothing was fitted to them."}, "values": {"host_band_gap_eV": 2.03, "stable_charges": [1, 0, -1], "transition_levels": [{"charges": "+1/0", "above_valence_band_eV": 0.45, "below_conduction_band_eV": 1.58}, {"charges": "0/-1", "above_valence_band_eV": 1.44, "below_conduction_band_eV": 0.59}], "capture_of_a_carrier": {"charge_before": -1, "captures": "hole", "zero_phonon_line_eV": 1.44, "relaxation_energy_eV": 0.09, "mean_phonon_energy_meV": null, "huang_rhys_factor": null, "classical_barrier_to_nonradiative_capture_eV": null, "emission_peak_if_radiative_eV": 1.34, "emission_width_at_300_K_eV": 0.16}, "further_charges_may_be_stable": true}}, "DD-RSH-CAM": {"method": {"name": "DD-RSH-CAM supercell at one k-point, with the atoms relaxed from where r²SCAN left them after a search in PBEsol, and also from where the other hybrid did, and corrected for its size", "program": "Our DFT code, after the semilocal runs in VASP 6.6.1, with our own scripts for the search, the relaxations and the size correction", "known_error": "As it's run here, against 31 measured levels of 4d and 5d metals on a site (21 in Si or Ge), this method was 0.17 eV off on average, or 13% of the gap (32% at worst), and mostly too high, where guessing mid-gap is 25% off. Any that it didn't find in the gap (6) count as at its edge. That passed our mark. It gave no value for 2 more. The tests of the method as it's run here weren't blind: the calculation, and our rules for which values count, were refined after results on those cases had been seen, though nothing was fitted to them."}, "values": {"host_band_gap_eV": 2.34, "stable_charges": null, "transition_levels": [{"charges": "+2/+1", "above_valence_band_eV": null, "below_conduction_band_eV": null}, {"charges": "+1/0", "above_valence_band_eV": null, "below_conduction_band_eV": null}]}}}, "agreement": "The functionals r²SCAN and HSE06 agree that this defect can turn positive (a donor level) or negative (an acceptor level), but not on its charges: in r²SCAN it is stable at a charge of +2, +1, 0, −1 and −2; in HSE06 at +1, 0 and −1. A level counts here however deep it is, and needn't dope the crystal. Further charges may be stable in each. The defect has no settled list of charges in DD-RSH-CAM. Of the levels that can be compared, (+1/0) differs most: r²SCAN and HSE06 put it 44% and 22% of the way up their gaps, and differ by 22% of the gap. Levels that aren't settled in DD-RSH-CAM are left out of this comparison, and may differ more. These results aren't independent: the hybrids start from r²SCAN's structures and spins, or from each other's, and try no other charge, and r²SCAN takes HSE06's band edges. At a charge of −2 their spins differ, with a net moment of 0 μB in r²SCAN, 0 μB in HSE06 and 2 μB in DD-RSH-CAM.", "formation_energy_from_the_elements_in_mid_gap": {"about": "The guest comes from its element at 0 K, and any atom that it replaces returns to its own, so no compound limits their chemical potentials. The Fermi level is in the middle of HSE06's gap, and each method has its own lowest charge there. The elements have r²SCAN's structures and magnetic orders in each method, but for weak moments and moves worth under 0.05 eV, and any change that r²SCAN found in a larger supercell is added in each. Unless it's noted otherwise, the r²SCAN and rev-vdW-DF2 values are VASP's, shifted by our DFT code's difference from it on single points in r²SCAN. The HSE06 value comes from the same code and supercells as its levels, with no dispersion forces. The rev-vdW-DF2 value comes from single points in VASP on r²SCAN's structures and spins, at each charge within 0.5 eV of the lowest in r²SCAN. HSE06's and rev-vdW-DF2's formation energies haven't been checked against measurements. HSE06's value rests on elemental Ir, and a hybrid is poorly suited to a metal with partly filled d bands.", "r²SCAN": {"program": "VASP, shifted towards our DFT code", "charge": 0, "energy_eV": 2.19}, "HSE06": {"program": "our DFT code", "charge": 0, "energy_eV": 2.44, "by_charge_with_fermi_level_at_valence_band_top_eV": {"+1": 2.0, "0": 2.44, "−1": 3.88}}, "rev-vdW-DF2": {"program": "VASP, shifted towards our DFT code", "charge": 0, "energy_eV": 2.45}, "agreement": {"on_the_sign": "they agree", "spread_eV": 0.26, "spread_as_percent_of_the_mean_size": 11}}, "explaining_quantities": {"about": "These are for the first supercell, and the charges that came out stable, except those whose energy is only an estimate. Each functional relaxes from the last one's structure, and stops once it's predicted to gain under 8 meV more (16 in r²SCAN, after its first step), so distances may be a few hundredths of an Å off its own minimum, or still the last one's. One k-point can split bonds that should be equal, by as much as 6% for a soft centre in a narrow gap, and so a splitting of that size doesn't show a real distortion. A guest's move off its site may be false too. Orbitals are Kohn–Sham ones at the supercell's one k-point, which misses the band edges, and count from that functional's own valence-band top with no correction for the cell's charge, so they aren't transition levels. The nearest atoms needn't all be bonded.", "host_band_edges_on_r²SCAN's_structure_with_the_mean_potentials_aligned": {"r²SCAN": {"valence_band_top_eV": 0.0, "conduction_band_bottom_eV": 0.79}, "HSE06": {"valence_band_top_eV": -0.82, "conduction_band_bottom_eV": 1.21}}, "host_static_permittivity_in_r²SCAN_principal_values": [9.2, 9.2, 9.2], "r²SCAN": {"moments_and_shares": "within VASP's atomic spheres", "nearest_atoms_of_the_replaced_atom_Å": {"O": [1.84, 1.84]}, "by_charge": {"+2": {"nearest_atoms_Å": {"O": [1.97, 1.97]}, "guest_off_its_site_Å": 0.01, "largest_move_of_a_host_atom_Å": 0.21, "the_cell's_moment_μB": 2, "moment_on_the_guest_μB": 0.93, "highest_filled_orbital": {"eV": -0.2, "percent_on_the_guest": 2}, "lowest_empty_orbital": {"eV": 0.01, "percent_on_the_guest": 45}}, "+1": {"is_settled": false, "nearest_atoms_Å": {"O": [2.02, 2.02]}, "guest_off_its_site_Å": 0.01, "largest_move_of_a_host_atom_Å": 0.26, "the_cell's_moment_μB": 1, "moment_on_the_guest_μB": 0.6, "highest_filled_orbital": {"eV": -0.06, "percent_on_the_guest": 40}, "lowest_empty_orbital": {"eV": 0.27, "percent_on_the_guest": 19}}, "0": {"nearest_atoms_Å": {"O": [2.02, 2.02]}, "guest_off_its_site_Å": 0.0, "largest_move_of_a_host_atom_Å": 0.21, "the_cell's_moment_μB": 2, "moment_on_the_guest_μB": 0.91, "highest_filled_orbital": {"eV": 0.24, "percent_on_the_guest": 18}, "lowest_empty_orbital": {"eV": 0.59, "percent_on_the_guest": 21}}, "-1": {"nearest_atoms_Å": {"O": [2.07, 2.07]}, "guest_off_its_site_Å": 0.01, "largest_move_of_a_host_atom_Å": 0.25, "the_cell's_moment_μB": 1, "moment_on_the_guest_μB": 0.32, "highest_filled_orbital": {"eV": 0.61, "percent_on_the_guest": 54}, "lowest_empty_orbital": {"eV": 0.84, "percent_on_the_guest": 27}}, "-2": {"is_settled": false, "nearest_atoms_Å": {"O": [2.05], "Cu": [2.47, 2.47, 2.53]}, "guest_off_its_site_Å": 0.06, "largest_move_of_a_host_atom_Å": 1.56, "the_cell's_moment_μB": 0, "highest_filled_orbital": {"eV": 0.34, "percent_on_the_guest": 17}, "lowest_empty_orbital": {"eV": 0.73, "percent_on_the_guest": 18}}}}, "HSE06": {"moments_and_shares": "Hirshfeld's and Voronoi's, in our DFT code", "nearest_atoms_of_the_replaced_atom_Å": {"O": [1.84, 1.84]}, "by_charge": {"+1": {"nearest_atoms_Å": {"O": [1.99, 1.99]}, "guest_off_its_site_Å": 0.0, "largest_move_of_a_host_atom_Å": 0.22, "the_cell's_moment_μB": 1, "moment_on_the_guest_μB": 0.71, "highest_filled_orbital": {"eV": -0.11, "percent_on_the_guest": 26}, "lowest_empty_orbital": {"eV": 1.0, "percent_on_the_guest": 25}}, "0": {"nearest_atoms_Å": {"O": [1.99, 1.99]}, "guest_off_its_site_Å": 0.0, "largest_move_of_a_host_atom_Å": 0.18, "the_cell's_moment_μB": 2, "moment_on_the_guest_μB": 1.05, "highest_filled_orbital": {"eV": 0.34, "percent_on_the_guest": 24}, "lowest_empty_orbital": {"eV": 1.53, "percent_on_the_guest": 24}}, "-1": {"nearest_atoms_Å": {"O": [2.0, 2.0]}, "guest_off_its_site_Å": 0.0, "largest_move_of_a_host_atom_Å": 0.18, "the_cell's_moment_μB": 1, "moment_on_the_guest_μB": 0.81, "highest_filled_orbital": {"eV": 0.93, "percent_on_the_guest": 25}, "lowest_empty_orbital": {"eV": 2.44, "percent_on_the_guest": 63}}}}, "DD-RSH-CAM": {"moments_and_shares": "Hirshfeld's and Voronoi's, in our DFT code", "nearest_atoms_of_the_replaced_atom_Å": {"O": [1.84, 1.84]}, "by_charge": {"+2": {"is_settled": false, "nearest_atoms_Å": {"O": [2.05, 2.05]}, "guest_off_its_site_Å": 0.05, "largest_move_of_a_host_atom_Å": 0.28, "the_cell's_moment_μB": 2, "moment_on_the_guest_μB": 0.34, "highest_filled_orbital": {"eV": 1.33, "percent_on_the_guest": 5}, "lowest_empty_orbital": {"eV": 2.53, "percent_on_the_guest": 18}}, "+1": {"is_settled": false, "nearest_atoms_Å": {"O": [1.98, 1.98]}, "guest_off_its_site_Å": 0.0, "largest_move_of_a_host_atom_Å": 0.24, "the_cell's_moment_μB": 1, "moment_on_the_guest_μB": 0.81, "highest_filled_orbital": {"eV": 1.0, "percent_on_the_guest": 2}, "lowest_empty_orbital": {"eV": 2.63, "percent_on_the_guest": 17}}, "0": {"is_settled": false, "nearest_atoms_Å": {"O": [1.99, 1.99]}, "guest_off_its_site_Å": 0.0, "largest_move_of_a_host_atom_Å": 0.25, "the_cell's_moment_μB": 2, "moment_on_the_guest_μB": 1.02, "highest_filled_orbital": {"eV": 1.04, "percent_on_the_guest": 21}, "lowest_empty_orbital": {"eV": 2.89, "percent_on_the_guest": 21}}}}}, "structure": {"host": {"relaxed_in": "r²SCAN", "relaxed_by": "our DFT code", "origin_choice": 2, "cell": {"a": 4.247}, "sites": [["Cu", "4b", 0, 0, 0], ["O", "2a", 0.25, 0.25, 0.25]], "starting_structure": "a measured one from the Crystallography Open Database"}, "defect_in_r²SCAN": {"supercell_vectors_Å": [[0.0, -4.247, -8.493], [-8.493, 0.0, 4.247], [-4.247, 8.493, 0.0]], "the_16_nearest_atoms_from_the_guest_by_charge_Å": {"+2": [["O", 1.18, 1.09, 1.14], ["O", -1.18, -1.09, -1.14], ["Cu", 1.98, -1.96, 0.02], ["Cu", -1.99, 1.95, -0.02], ["Cu", 1.98, 0.01, -1.96], ["Cu", -1.99, -0.02, 1.96], ["Cu", 0.01, 1.96, -1.99], ["Cu", -0.01, -1.97, 1.99], ["Cu", 0.04, 2.15, 2.12], ["Cu", -0.05, -2.16, -2.12], ["Cu", 2.18, 2.12, -0.02], ["Cu", -2.18, -2.13, 0.01], ["Cu", 2.21, 0.0, 2.2], ["Cu", -2.22, -0.02, -2.2], ["O", -1.0, 3.15, -1.01], ["O", 1.0, -3.16, 1.0]], "+1, not settled": [["O", 1.23, 1.09, 1.17], ["O", -1.23, -1.09, -1.17], ["Cu", -0.01, -1.93, 1.96], ["Cu", 0.01, 1.93, -1.96], ["Cu", -1.96, 1.93, -0.02], ["Cu", 1.96, -1.94, 0.02], ["Cu", -1.97, -0.01, 1.96], ["Cu", 1.97, 0.0, -1.96], ["Cu", 0.04, 2.14, 2.1], ["Cu", -0.05, -2.14, -2.1], ["Cu", 2.19, 2.12, -0.01], ["Cu", -2.2, -2.12, 0.01], ["Cu", 2.25, -0.01, 2.24], ["Cu", -2.26, 0.0, -2.24], ["O", 0.99, -3.15, 1.01], ["O", -1.0, 3.15, -1.01]], "0": [["O", 1.24, 1.12, 1.13], ["O", -1.23, -1.12, -1.13], ["Cu", 1.99, -1.96, 0.01], ["Cu", -1.99, 1.95, -0.01], ["Cu", -0.01, 1.96, -2.01], ["Cu", 0.0, -1.96, 2.01], ["Cu", -1.98, -0.01, 1.99], ["Cu", 1.98, 0.01, -2.0], ["Cu", 0.0, 2.11, 2.08], ["Cu", -0.01, -2.11, -2.08], ["Cu", 2.2, 2.15, -0.04], ["Cu", -2.21, -2.15, 0.04], ["Cu", 2.21, -0.02, 2.18], ["Cu", -2.22, 0.02, -2.18], ["O", 1.02, -3.16, 1.03], ["O", -1.02, 3.16, -1.04]], "-1": [["O", 1.26, 1.16, 1.16], ["O", -1.27, -1.16, -1.16], ["Cu", -1.96, 1.92, -0.01], ["Cu", 1.96, -1.93, 0.0], ["Cu", -1.94, 0.0, 1.97], ["Cu", 1.94, 0.0, -1.98], ["Cu", -0.01, 1.94, -2.0], ["Cu", 0.0, -1.94, 2.0], ["Cu", 0.0, 2.1, 2.09], ["Cu", -0.01, -2.11, -2.09], ["Cu", 2.2, 2.15, -0.05], ["Cu", -2.21, -2.15, 0.05], ["Cu", 2.2, -0.03, 2.17], ["Cu", -2.21, 0.02, -2.17], ["O", 1.02, -3.16, 1.04], ["O", -1.03, 3.16, -1.04]], "-2, not settled": [["O", 1.21, 1.13, 1.2], ["Cu", -1.72, -1.77, 0.07], ["Cu", -1.76, 0.11, -1.73], ["Cu", -0.05, -1.77, -1.81], ["Cu", 1.89, -0.04, -2.02], ["Cu", 1.88, -2.04, -0.07], ["Cu", -1.98, -0.02, 2.02], ["Cu", -1.97, 2.03, 0.0], ["Cu", -0.01, 2.04, -2.01], ["Cu", 0.01, -2.03, 2.06], ["Cu", 2.11, 2.12, -0.07], ["Cu", 0.01, 2.06, 2.25], ["Cu", 2.19, -0.1, 2.16], ["O", -2.1, -1.82, -1.89], ["O", -3.2, 1.12, 1.11], ["O", -1.02, -1.05, 3.28]]}}}, "notes": {"on all the methods": ["Charges from +4 to −2 were calculated, in a supercell of 54 atoms whose images lie 9.5 Å apart. There, at one mean-value k-point, away from Γ, VASP relaxed 74 defect structures with PBEsol, and then, with r²SCAN, the best at each charge that the defect held. A relaxation stops, often at its first step in the second functional, once it is predicted to gain under 4 meV more in the first or 8 meV in the second (16 after its first step), and that gain is counted. One that runs out of steps may have up to 50 meV left. The size correction (after Kumagai and Oba) uses a static permittivity of 9.2. Of the structures in PBEsol, 44 began from random distortions, at charges of +2, +1, 0, −1 and −2. Where PBEsol left other forms near the best there, the lowest few were relaxed in r²SCAN too. Last, two in PBEsol began from the best structure of a nearby charge. That stage, with its finds carried to nearby charges, lowered the first supercell's own state by 0.32 eV at −2.", "With r²SCAN, VASP also ran the states that are stable or nearly so in a larger supercell, of 120 atoms whose images lie 12.7 Å apart, but at a charge of +2, a carrier that was held in the first cell didn't stay localised there by our test, which can be too strict. So they all keep the first cell's energies, of which that state's is less sure than usual.", "Only the nearest neighbours are listed, so longer bonds may be left out.", "Every value leaves out spin–orbit coupling, which in r²SCAN narrows the host's gap by 0.09 eV (11%). It is strong in the 5d shell of Ir, so any level or spin that involves that shell is less sure.", "The host was relaxed with its symmetry kept. On a coarser k-mesh that both codes took, VASP's gap with the supercell's PAW files differs from our DFT code's in HSE06 by +0.007 eV (+0.4%), and in DD-RSH-CAM by +0.018 eV (+0.8%).", "DD-RSH-CAM's share of exact exchange comes from the electronic permittivity in r²SCAN, and wasn't made self-consistent. Fitted to the screening in the random-phase approximation on r²SCAN's bands, its inverse range is 1.37 Å⁻¹.", "The search can still miss a lower structure. In 91 settled defects of a random sample, twelve further random starting structures at each charge that they held lowered the least energy at some Fermi level by over 0.1 eV in 11, in r²SCAN's first supercell. The median of those falls was 0.4 eV (17% of the gap), and the largest 1.9 eV. Counting unstable charges too, 27 of 424 states fell by over 0.1 eV. This record's values include no such further random structures.", "At a charge of −2, the stage with random starts replaced the search's earlier state, for a gain of under 0.5 eV. That earlier state didn't go on to any larger supercell or hybrid, where it could be the lower. ", "To scale any error here, 0.1 eV is 4.9% of this crystal's gap in HSE06. The tests and other runs of ours that the methods' notes cite mostly used earlier builds of the programs."], "on r²SCAN": ["Aligned by the mean electrostatic potential, HSE06's valence-band top lies 0.82 eV below r²SCAN's, and its conduction-band bottom 0.42 eV above r²SCAN's, whose gap is 0.79 eV with the supercell's settings. Unless it is said below, a deep level stays put while those edges move, so its depth changes by that edge's shift.", "At a charge of +2, with two unpaired electrons and 45% of the atoms' spin on one Ir, it has 2 O at 1.97 Å, where Cu had 2 O at 1.84 Å. At a charge of +1, with one unpaired electron and 55% of the atoms' spin on one Ir, it has 2 O at 2.02 Å, where Cu had 2 O at 1.84 Å. At a charge of 0, with two unpaired electrons and 44% of the atoms' spin on one Ir, it has 2 O at 2.02 Å, where Cu had 2 O at 1.84 Å. At a charge of −1, with one unpaired electron and 31% of the atoms' spin on one Ir, it has 2 O at 2.07 Å, where Cu had 2 O at 1.84 Å. At a charge of −2, it has 1 O at 2.05 Å and 2 Cu at 2.47 Å, where Cu had 2 O at 1.84 Å (of which 1 O is now 3.36 Å away), and one O atom has moved 1.6 Å away from the defect's site.", "These energies put the crystal 34 meV per atom above its competing phases of other formulas, so it is taken as level with them, which narrows the chemical potentials' range or fixes them.", "At a charge of +1 the defect can capture an electron from the conduction-band bottom, which frees 1.14 eV. The atoms then move, by 2.1 amu^½ Å in mass-weighted distance, and give 0.06 eV to phonons, so the emission peaks at 1.08 eV. Of that relaxation, 0.02 eV is the correction for the cell's size, mostly for the ions' polarisation beyond it. The motion and its forces are only those within the cell. They relax too little within the cell for the phonons' energy to be told from noise, but by a classical estimate the band is 0.13 eV wide at half its height at 300 K. As it came, that energy is 32 meV, for a Huang–Rhys factor of 1.8, which is only for information. The two states' parabolas cross 4.9 eV up, which is the classical barrier to capture without light. Any error in HSE06's gap passes into these energies. This isn't the light of a transition within Ir's own d or f shells, which wasn't calculated. With so little relaxation the barrier can't be told from noise either. In our tests of an earlier version of this method in GaN, emission peaks were 0.15 to 0.9 eV too low, or 4 to 26% of its gap.", "Where Ir has a partly filled d or f shell, its levels are less sure, since r²SCAN misplaces such a shell. The spin isn't settled, since with three unpaired electrons the charge of +1 lies only about 0.12 eV higher than with one; and with two unpaired electrons the charge of −2 lies only about 0.15 eV higher than with none. That near the valence-band top, and at so high a charge, (+2/+1) may not lie in the gap at all, given the error of the correction for the cell's size. That near the conduction-band bottom, and at so high a charge, (−1/−2) may not lie in the gap at all, given the error of the correction for the cell's size. The search stops at a charge of −2, though the defect may have room for more electrons. So a level may be missing, and the formation energy too high where the Fermi level is high.", "O₂ is taken as no richer than at 1000 K and 1 bar, and all else is at 0 K.", "The level (+2/+1) lies inside r²SCAN's own valence band, and would leave the gap if it moved with that edge to HSE06's. The level (0/−1) lies inside r²SCAN's own conduction band, and would leave the gap if it moved with that edge to HSE06's. The level (−1/−2) lies inside r²SCAN's own conduction band, and would leave the gap if it moved with that edge to HSE06's.", "The chemical potentials rest on energies at 0 K in r²SCAN, by our DFT code, of the elements, the host and any competing phases, each relaxed within its symmetry and searched for lower magnetic states in small cells. Those phases were picked from lists of known and predicted crystals by earlier calculations and learned potentials' estimates, so one may have been missed. Unmeasured cells that seem to be only the host with a little of the guest weren't counted."], "on HSE06": ["Our DFT code then relaxed the perfect cell and seven of the defect's structures in HSE06, on the same lattice. The perfect cell's atoms moved by up to 0.01 Å, which gained 0.01 eV, and the defect's structures were given the same moves beforehand. The valence-band top is the perfect cell's highest level, moved by HSE06's step from its k-point to the true top, and the gap of 2.0 eV is HSE06's by our DFT code.", "At each structure's end our DFT code searched for a lower electronic state, with the net spin free. The atoms were held in that search, so it can miss a state that is lower only once they have moved. For the states that count it found none more than 0.03 eV lower.", "As the Fermi level rises through the gap, the defect's charge goes from +1 to 0, then −1. (+1/0) lies 0.45 eV above the valence-band top and 1.58 eV below the conduction-band bottom. (0/−1) lies 1.44 eV above the valence-band top and 0.59 eV below the conduction-band bottom.", "Counting from the valence-band top, the study from r²SCAN's energies, in the same gap, has (+2/+1) at 0.28 eV; (+1/0) at 0.90 eV; (0/−1) at 1.65 eV; (−1/−2) at 1.91 eV.", "At a charge of +1, with one unpaired electron and 41% of the atoms' spin on one Ir, it has 2 O at 1.99 Å, where Cu had 2 O at 1.84 Å. At a charge of 0, with two unpaired electrons and 50% of the atoms' spin on one Ir, it has 2 O at 1.99 Å, where Cu had 2 O at 1.84 Å. At a charge of −1, with one unpaired electron and 75% of the atoms' spin on one Ir, it has 2 O at 2.00 Å, where Cu had 2 O at 1.84 Å.", "At a charge of −2 it can rearrange, but the best such structure that was found misses being stable by 0.80 eV where it comes nearest: it has 1 O at 1.99 Å, where Cu had 2 O at 1.84 Å (of which 1 O is now 3.25 Å away), and one O atom has moved 1.5 Å away from the defect's site.", "The defect's own relaxation in HSE06 gained 0.09 eV at +2, 0.06 eV at +1, 0.04 eV at 0, 0.21 eV at −1 and 0.15 eV at −2.", "At a charge of −1 the defect can capture a hole from the valence-band top, which frees 1.44 eV. The atoms then move, by 1.3 amu^½ Å in mass-weighted distance, and give 0.09 eV to phonons, so the emission peaks at 1.34 eV. Of that relaxation, 0.02 eV is the correction for the cell's size, mostly for the ions' polarisation beyond it. The motion and its forces are only those within the cell. They relax too little within the cell for the phonons' energy to be told from noise, but by a classical estimate the band is 0.16 eV wide at half its height at 300 K. As it came, that energy is 57 meV, for a Huang–Rhys factor of 1.6, which is only for information. The two states' parabolas cross 4.8 eV up, which is the classical barrier to capture without light. Any error in HSE06's gap passes into these energies. This isn't the light of a transition within Ir's own d or f shells, which wasn't calculated. With so little relaxation the barrier can't be told from noise either. This hybrid's light, as it's calculated here, wasn't checked against measurement.", "Where Ir has a partly filled d or f shell, its levels are less sure, since its starting structures and spins come from semilocal functionals, and a hybrid too can misplace such a shell.", "The search was cut short on the side of more negative charges, so one that isn't counted may be stable near the conduction band."], "on DD-RSH-CAM": ["Our DFT code then relaxed the perfect cell and eight of the defect's structures in DD-RSH-CAM, on the same lattice. The perfect cell's atoms moved by up to 0.01 Å, which gained 0.01 eV, and the defect's structures were given the same moves beforehand. The valence-band top is the perfect cell's highest level, moved by DD-RSH-CAM's step from its k-point to the true top, and the gap of 2.3 eV is DD-RSH-CAM's by our DFT code. DD-RSH-CAM's share of exact exchange falls from 100% at short range to 12% at long range, which is the inverse of the crystal's electronic permittivity, and is half way between at 0.3 Å. In our tests DD-RSH-CAM gives Cu₂O its measured gap, but makes those of CuCl, CuBr and CuI 0.5 to 0.8 eV too wide.", "At each structure's end our DFT code searched for a lower electronic state, with the net spin held, since that search didn't finish in the perfect cell. The atoms were held in that search, so it can miss a state that is lower only once they have moved. For the states that count it found none more than 0.03 eV lower.", "At a charge of +2 the defect was also relaxed from the structure and spin that it has in HSE06, which gave no clearly lower state that it holds tightly.", "As the Fermi level rises through the gap, the defect's charge seems to go from +2 to +1, then 0. (+2/+1) isn't settled, and came out 1.50 eV above the valence-band top and 0.84 eV below the conduction-band bottom. (+1/0) isn't settled, and came out 1.57 eV above the valence-band top and 0.77 eV below the conduction-band bottom. No negative state was found to be stable in the gap (though the crossing (0/−1) lies only 0.10 eV inside the conduction band).", "Counting from the valence-band top, the study from r²SCAN's energies, in HSE06's gap of 2.0 eV, has (+2/+1) at 0.28 eV; (+1/0) at 0.90 eV; (0/−1) at 1.65 eV; (−1/−2) at 1.91 eV. That puts (+2/+1) 1.76 eV, (+1/0) 1.14 eV, (0/−1) 0.38 eV and (−1/−2) 0.12 eV below HSE06's conduction-band bottom.", "At a charge of +2, with two unpaired electrons, it has 2 O at 2.05 Å, where Cu had 2 O at 1.84 Å. At a charge of +1, with one unpaired electron and 38% of the atoms' spin on one Ir and four Cu, it has 2 O at 1.98 Å, where Cu had 2 O at 1.84 Å. At a charge of 0, with two unpaired electrons, it has 2 O at 1.99 Å, where Cu had 2 O at 1.84 Å.", "The defect's own relaxation in DD-RSH-CAM gained 0.29 eV at +2, 0.19 eV at +1, 0.17 eV at 0, 0.29 eV at −1 and 0.36 eV at −2.", "The following capture's numbers are only for information, and aren't settled, since its level isn't. At a charge of +1 the defect can capture a hole from the valence-band top, which frees 1.50 eV. The atoms then move, by 3.0 amu^½ Å in mass-weighted distance, and give 0.43 eV to phonons, so the emission peaks at 1.07 eV. Of that relaxation, 0.16 eV is the correction for the cell's size, mostly for the ions' polarisation beyond it. The motion and its forces are only those within the cell. By the forces that set off that motion, the phonons' mean energy is 29 meV, and so the Huang–Rhys factor is 14. That makes the band 0.26 eV wide at half its height in the cold, and 0.37 eV at 300 K. The two states' parabolas cross 0.68 eV up, which is the classical barrier to capture without light. Any error in DD-RSH-CAM's gap passes into these energies.", "Where Ir has a partly filled d or f shell, its levels are less sure, since its starting structures and spins come from semilocal functionals, and a hybrid too can misplace such a shell. "]}, "run_times": ["HSE06 single point, with a search for lower states, in our DFT code, 2 runs (54 atoms): 329 to 1,158 s each on 8 vCPUs (AMD EPYC, Intel Xeon).", "HSE06 relaxation, with a search for lower states, in our DFT code, 9 runs (54 atoms): 165 to 5,750 s each on 8 vCPUs (AMD EPYC, Intel Xeon).", "HSE06 band edges of the host in our DFT code (6 atoms): 7 s on 16 vCPUs (AMD EPYC).", "DD-RSH-CAM single point, with a search for lower states, in our DFT code, 2 runs (54 atoms): 2,139 to 2,173 s each on 8 vCPUs (AMD EPYC).", "DD-RSH-CAM relaxation, with a search for lower states, in our DFT code, 10 runs (54 atoms): 234 to 11,211 s each on 8 vCPUs (AMD EPYC, Intel Xeon).", "DD-RSH-CAM band edges of the host in our DFT code (6 atoms): 8 s on 16 vCPUs (AMD EPYC).", "HSE06 single point of a reference in our DFT code, 2 runs (1 atoms): 20 to 38 s each on 8 vCPUs (AMD EPYC).", "r²SCAN single point, with a search for lower states, in our DFT code, 6 runs (54 atoms): 46 to 274 s each on 8 vCPUs (AMD EPYC, Intel Xeon).", "r²SCAN single point of a reference in our DFT code, 2 runs (1 atoms): 5 to 8 s each on 8 vCPUs (AMD EPYC, Intel Xeon).", "G₀W₀ of the host in our DFT code (6 atoms): 21 s on 16 vCPUs (Intel Xeon).", "G₀W₀ of a doped supercell in our DFT code (54 atoms): 67 s on 16 vCPUs (Intel Xeon)."]}